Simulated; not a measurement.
{"formula": "BiSb3Te6", "space_group": "R-3m", "property": "point defect", "of": {"defect": "interstitial Sb"}, "method": {"name": "r²SCAN+rVV10 supercell at one k-point, searched from several starting structures in PBEsol, corrected for its size, and set against HSE06's band edges", "program": "VASP 6.6.1, with our DFT code for the band edges and the permittivity, and pydefect 0.10.1 for the correction", "known_error": "This sort of defect wasn't checked systematically, but donors' levels deeper than 0.1 eV were 0.4 eV from measured ones on average, and anion vacancies' 0.6 eV; formation energies were 0.5 eV off for Schottky and Frenkel pairs, nearly all in halides, and a like calculation of neutral oxygen vacancies was 0.8 eV off."}, "notes": ["Only its likeliest places were calculated, so a lower one may have been missed. Only the nearest neighbours are listed, so longer bonds may be left out.", "The remaining notes are on the crystal's structure and ground state.", "The ground state's band edges weren't searched for again with spin–orbit coupling, so its gap with that may be too wide. The ground state's two gaps alone don't show whether spin–orbit coupling has inverted the bands.", "Without spin–orbit coupling, the gap in r²SCAN+rVV10 of a compound of Pb, Bi or Po can be far wider than the real one, as it is in PbTe and Bi₂Te₃.", "With spin–orbit coupling a gap in r²SCAN+rVV10 is usually too narrow, unless the bands are inverted, so it needn't be nearer the real one than the gap without."], "caution": "Some of these results are doubtful; see the notes after them.", "structure": {"cell": {"a": 8.628, "c": 31.106}, "sites": [["Bi", "6c", 0, 0, 0.3984], ["Sb", "18h", 0.1659, 0.8341, 0.9363], ["Te", "3a", 0, 0, 0], ["Te", "6c", 0, 0, 0.2162], ["Te", "9e", 0.5, 0, 0], ["Te", "18h", 0.1621, 0.8379, 0.1192]], "relaxed_in": "r²SCAN+rVV10", "starting_structure": "an ordered model of a disordered alloy, made by putting other elements into a structure from the Materials Project or the Crystallography Open Database and relaxing it with the learned potential PET-OMat"}, "values": {"host_band_gap_eV": 0.52, "stable_charges": [3, 1], "further_charges_may_be_stable": true, "transition_levels": [{"charges": "+3/+1", "above_valence_band_eV": 0.45, "below_conduction_band_eV": 0.08}], "formation_energy_with_fermi_level_at_valence_band_top_eV": {"+3": 1.07, "+1": 1.97}, "formation_energy_with_fermi_level_in_mid_gap_eV": 1.86, "growth_for_these_energies": {"favours_the_defect": "most", "chemical_potentials_from_elements_at_0_K_eV": {"Sb": 0.0}, "in_equilibrium_with": ["elemental Sb"]}, "opposite_growth": {"chemical_potentials_from_elements_at_0_K_eV": {"Sb": -0.33}, "in_equilibrium_with": ["elemental Te", "solid Bi₂Te₃ from the Materials Project"], "adds_to_formation_energy_eV": 0.33}}, "ground_state": {"method": "r²SCAN+rVV10", "program": "our DFT code", "energy_above_hull_meV_per_atom": 0, "magnetic_order": "none"}, "notes_on_the_results": {"notes": ["Charges from +3 to +1 were calculated, in a supercell of 60 atoms whose images lie 11.5 Å apart. There, at one mean-value k-point, away from Γ, VASP relaxed 14 defect structures with PBEsol, and then, with r²SCAN+rVV10, the best at each charge that the defect held. A relaxation stops, often at its first step in the second functional, once it is predicted to gain under 4 meV more in the first or 8 meV in the second, and that gain is counted. One that runs out of steps may have up to 50 meV left. The size correction (after Kumagai and Oba) uses a static permittivity of 26 to 154 by axis, from our DFT code's perturbation theory with r²SCAN. That functional gives this crystal a direct gap of only 0.39 eV, so the permittivity is a rough one, from a coarse k-mesh that avoids the points of high symmetry.", "Aligned by the mean electrostatic potential, HSE06's valence-band top lies 0.12 eV below r²SCAN+rVV10's, and its conduction-band bottom 0.04 eV above r²SCAN+rVV10's, whose gap is 0.36 eV with the supercell's settings. These values leave out spin–orbit coupling, which narrows the ground state's gap by 0.20 eV. Unless it is said below, a deep level stays put while those edges move, so its depth changes by that edge's shift.", "The level (+3/+1) takes more than one electron at once, but there the charge +2 lies 0.07 eV higher by a hydrogen-like estimate, so near that a negative U isn't shown.", "At a charge of +3, it has 6 Te at 3.01 to 3.05 Å and 2 Bi at 3.52 Å. At a charge of +1, it has 6 Te at 2.89 to 3.40 Å and 1 Bi at 2.95 Å.", "No run was made at a negative charge, since the search stops where PBEsol shows no level of the defect's own for more electrons, so such a state isn't ruled out.", "No charge more negative than +1 was calculated. The defect may rearrange again to take more carriers, so which of those are stable isn't known.", "These numbers aren't settled, and are only for information. With the Fermi level at the valence-band top, the formation energy came out at 2.49 eV at a charge of 0. Counted from the valence-band top, the runs put the level (+1/0) at 0.52 eV."]}, "run_times": {"this_property": ["Our DFT code, r²SCAN single point (20 atoms, 16 k-points): 11 s on 4 vCPUs (AMD EPYC).", "Our DFT code, r²SCAN single point (20 atoms, 108 k-points): 8 s on 16 vCPUs (AMD EPYC).", "Our DFT code, r²SCAN single point with band energies, 3 runs (20 atoms, 49 k-points): from 10 s (bands at 14 k-points) to 16 s (bands at 39 k-points) on 16 vCPUs (AMD EPYC), summing to 37 s.", "Our DFT code, r²SCAN single point with band energies (20 atoms, 36 k-points, bands at 4 k-points): 14 s on 4 vCPUs (AMD EPYC).", "Our DFT code, HSE06 single point with band energies (20 atoms, 25 k-points, bands at 5 k-points): 3.6 min on 32 vCPUs (AMD EPYC).", "Our DFT code, r²SCAN DFPT permittivity and Born charges with their ground state (20 atoms, 16 k-points): 5.5 min on 16 vCPUs (AMD EPYC).", "Our DFT code, r²SCAN DFPT Γ-point phonons with their ground state (20 atoms, 16 k-points): 32 min on 16 vCPUs (AMD EPYC).", "pydefect, finite-size charge corrections, 17 runs: 2 to 3 s each on 4 vCPUs (Intel Xeon), summing to 39 s.", "Its runs, timed or not, include those on the perfect crystal, and any on an element, but not those behind its hull of competing phases."]}}